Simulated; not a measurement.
{"formula": "PdSeO3", "space_group": "P2_1/m", "property": "Seebeck coefficient against doping and temperature", "of": {"carriers": "electrons"}, "method": {"name": "Boltzmann equation at a constant relaxation time, on r²SCAN's bands with spin–orbit coupling and without rVV10", "program": "The DFT code and BoltzTraP2 26.3.1"}, "notes": ["BoltzTraP2 interpolated the bands from 299 k-points that symmetry leaves distinct, and misses further points near the edges by about 1 meV.", "Each mass is that of one parabolic band with as many electrons and the same conductivity or Seebeck coefficient. Those are of the electrons alone, and count the undoped crystal's own among them.", "The values without an axis are for grains of all orientations side by side. In so low a symmetry the axes are the conductivity's principal ones, which are found anew at each doping and temperature.", "While one sign of carrier conducts, the coefficient depends on how the relaxation time changes with energy, and not on its length. The second set of values has scattering in proportion to the density of states, which in doped crystals missed measurements by more, nearly always falling short, and sometimes had the wrong sign.", "Doping only moves the Fermi level in the static crystal's bands, which is crude at 10²¹ per cm³. Phonon drag and polarons are left out, and whether the crystal can be so doped or so heated isn't calculated.", "The remaining notes are on the crystal's structure and ground state.", "In our tests on compounds of Rh, Ir, Pd, Pt or Au with oxygen or a halogen, the gap in r²SCAN+rVV10 was typically 30 to 50% narrower than HSE06's, which may itself be too wide."], "caution": "Some of these results are doubtful; see the notes after them.", "structure": {"cell": {"a": 3.87, "b": 6.385, "c": 6.112, "beta": 96.4}, "sites": [["Pd", "2a", 0, 0, 0], ["Se", "2e", 0.4376, 0.25, 0.6696], ["O", "2e", 0.2926, 0.25, 0.9411], ["O", "4f", 0.2966, 0.5395, 0.2901]], "relaxed_in": "r²SCAN+rVV10", "starting_structure": "a measured one from the Crystallography Open Database"}, "values": {"net_doping_per_cm3": [1e+18, 1e+19, 1e+20, 1e+21], "seebeck_coefficient_microvolt_per_K": {"300 K": [-650, -453, -263, -116], "600 K": [-759, -561, -365, -181], "900 K": [-757, -606, -409, -215]}, "seebeck_coefficient_with_scattering_by_density_of_states_microvolt_per_K": {"300 K": [-571, -374, -186, -63], "600 K": [-693, -495, -301, -140], "900 K": [-693, -561, -365, -184]}, "seebeck_coefficient_by_axis_microvolt_per_K": {"best conducting": {"300 K": [-651, -454, -263, -114], "600 K": [-756, -558, -362, -176], "900 K": [-786, -601, -404, -209]}, "second": {"300 K": [-640, -442, -254, -123], "600 K": [-763, -565, -370, -191], "900 K": [-800, -616, -419, -226]}, "third": {"300 K": [-679, -481, -286, -118], "600 K": [-772, -574, -377, -189], "900 K": [-469, -617, -423, -229]}}, "conductivity_over_relaxation_time_1e18_per_ohm_m_s": {"300 K": [0.013, 0.13, 1.2, 11], "600 K": [0.011, 0.11, 1.1, 9.8], "900 K": [0.01, 0.096, 0.95, 9.1]}, "conductivity_over_relaxation_time_by_axis_1e18_per_ohm_m_s": {"best conducting": {"300 K": [0.027, 0.27, 2.6, 22], "600 K": [0.022, 0.22, 2.2, 20], "900 K": [0.02, 0.19, 1.9, 18]}, "second": {"300 K": [0.0093, 0.092, 0.87, 6.7], "600 K": [0.0074, 0.074, 0.73, 6.8], "900 K": [0.0071, 0.069, 0.69, 6.7]}, "third": {"300 K": [0.0027, 0.027, 0.28, 2.7], "600 K": [0.0026, 0.026, 0.26, 2.5], "900 K": [0.0031, 0.025, 0.25, 2.4]}}, "undoped_seebeck_coefficient_microvolt_per_K": {"900 K": 22}, "undoped_seebeck_coefficient_with_scattering_by_density_of_states_microvolt_per_K": {"900 K": 195}, "undoped_seebeck_coefficient_by_axis_microvolt_per_K": {"best conducting": {"900 K": 763}, "second": {"900 K": -571}, "third": {"900 K": -544}}, "undoped_conductivity_over_relaxation_time_1e18_per_ohm_m_s": {"900 K": 0.0031}, "undoped_conductivity_over_relaxation_time_by_axis_1e18_per_ohm_m_s": {"best conducting": {"900 K": 0.0041}, "second": {"900 K": 0.0038}, "third": {"900 K": 0.0014}}, "undoped_carriers_of_each_sign_per_cm3": {"900 K": 1.6e+17}, "fermi_level_above_the_conduction_band_bottom_eV": {"300 K": [-0.13, -0.07, -0.01, 0.09], "600 K": [-0.33, -0.21, -0.08, 0.06], "900 K": [-0.54, -0.36, -0.18, 0.01]}, "conductivity_mass_in_electron_masses": {"300 K": [2.2, 2.2, 2.3, 2.7], "600 K": [2.6, 2.6, 2.7, 2.9], "900 K": [2.9, 2.9, 3.0, 3.1]}, "seebeck_mass_in_electron_masses": {"300 K": [3.4, 3.4, 3.5, 4.3], "600 K": [3.9, 3.9, 3.9, 4.1], "900 K": [3.7, 3.7, 3.7, 3.6]}, "highest_power_factor_over_relaxation_time_1e10_W_per_m_K2_s": {"300 K": 14, "600 K": 32, "900 K": 42}, "doping_at_that_power_factor_per_cm3": {"300 K": 1e+21, "600 K": 1e+21, "900 K": 1e+21}, "seebeck_coefficient_at_that_power_factor_microvolt_per_K": {"300 K": -116, "600 K": -181, "900 K": -215}, "gap_of_these_bands_eV": 1.34}, "ground_state": {"method": "r²SCAN+rVV10", "program": "dft", "energy_above_hull_meV_per_atom": 5, "magnetic_order": "none"}, "notes_on_the_results": {"notes": ["The undoped crystal's own electrons and holes change the coefficient by 10 μV/K or more up to 10¹⁸ per cm³ at 900 K, and the second set's often at heavier doping and lower temperature too. Those values hang on the gap, and on giving electrons and holes the same relaxation time. r²SCAN usually makes a gap too narrow. HSE06 gives these bands a gap of 2.80 eV.", "The bands have a gap of 1.34 eV, against a gap of 1.39 eV without spin–orbit coupling.", "Within 0.3 eV of their bottom, the conduction bands have minima at Γ (one valley) and at the zone-boundary point k = (0, 0.5, 0) (one valley, 0.07 eV higher). Here k is in the reciprocal axes of the conventional cell. Valleys with a barrier of under 15 meV between them count as one.", "The undoped values hang on the gap, and the coefficient above all on the assumption that electrons and holes have the same relaxation time. At 300 and 600 K the gap is too wide for the sums to give them.", "The highest power factor is sought among the dopings of 10¹⁷ to 10²¹ per cm³ that give the coefficient the carriers' own sign, and leave the Fermi level within 0.5 eV of the gap. At 300, 600 and 900 K it is still rising at one of those limits."], "on_the_method": {"known_error": "In our only tests with gaps over 1 eV in r²SCAN, on three oxides and TiCoSb, whose gaps reach 2.2 eV, it fell short of all 14 measured coefficients, typically by a third."}}, "run_times": {"this_property": ["r²SCAN single point, 2 runs (10 atoms): 4 s (60 k-points) and 9 s (240 k-points) on 4 vCPUs (Intel Xeon 6975P-C).", "r²SCAN single point with band energies, 3 runs (10 atoms, 60 k-points): from 6 s (bands at 29 k-points) to 31 s (bands at 144 k-points) on 4 vCPUs (Intel Xeon), summing to 49 s.", "r²SCAN+SOC single point with band energies, 2 runs (10 atoms, 60 k-points): 17 s (bands at 82 k-points) and 33 s (bands at 257 k-points) on 16 vCPUs (AMD EPYC).", "BoltzTraP2, band interpolation and Boltzmann transport (10 atoms, 7 bands, 299 irreducible k-points): 3 s on 4 vCPUs (Intel Xeon).", "BoltzTraP2, band interpolation and search for valleys (10 atoms, 7 bands, 299 irreducible k-points): 2 s on 4 vCPUs (Intel Xeon).", "Together these used 18 vCPU-minutes."]}}